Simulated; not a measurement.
{"formula": "CaMg2N2", "space_group": "P-3m1", "property": "Raman spectrum", "method": {"name": "harmonic modes at Γ, from force constants, Born charges and Raman tensors by perturbation theory in r²SCAN, with Placzek's formula for a powder's areas at 532 nm and 300 K, off resonance", "program": "The DFT code, with our own scripts for the modes, their symmetries and their areas", "known_error": "In our tests on 40 insulators, half of 110 measured Raman lines were met within 1.4%, and nine in ten within 7%; the line of largest area was the one that is measured strongest in 8 of 10 crystals (whose spectra we took from memory), and no efficiency was set against a measured one."}, "notes": ["Strongest means of largest area. Widths aren't calculated, and a narrow line may stand taller.", "Only a few kinds of bond are examined in naming a mode's motion, so it may also stretch others.", "The remaining notes are on the crystal's structure and ground state.", "The gap in r²SCAN is typically 20 to 30% too narrow, by our tests."], "caution": "Some of these results are doubtful; see the notes after them.", "structure": {"cell": {"a": 3.53, "c": 6.056}, "sites": [["Ca", "1a", 0, 0, 0], ["Mg", "2d", "1/3", "2/3", 0.3598], ["N", "2d", "1/3", "2/3", 0.7331]], "relaxed_in": "r²SCAN", "starting_structure": "a calculated one from the Materials Project"}, "values": {"lines_allowed_by_symmetry": 4, "strongest_line_cm-1": 345, "strongest_line_percent_of_area": 51, "strongest_line_efficiency_1e-9_per_cm_per_sr": 130, "total_efficiency_1e-9_per_cm_per_sr": 250, "lines": [{"frequency_cm-1": 282, "symmetry": "Eg", "area_percent_of_strongest": 10, "kinetic_energy_and_motion": "Mg 62%, N 38%"}, {"frequency_cm-1": 345, "symmetry": "A1g", "area_percent_of_strongest": 100, "kinetic_energy_and_motion": "Mg 77%, N 23%; stretches Mg–N"}, {"frequency_cm-1": 480, "symmetry": "Eg", "area_percent_of_strongest": 84, "kinetic_energy_and_motion": "N 62%, Mg 38%; stretches Mg–N"}, {"frequency_cm-1": 517, "symmetry": "A1g", "area_percent_of_strongest": 4, "kinetic_energy_and_motion": "N 77%, Mg 23%"}], "optical_modes_by_where_symmetry_allows_them": {"Raman": "2A1g + 2Eg", "infrared": "2A2u + 2Eu"}, "mean_electronic_permittivity": 5.16}, "ground_state": {"method": "r²SCAN", "program": "dft", "energy_above_hull_meV_per_atom": 0, "magnetic_order": "none"}, "notes_on_the_results": {"notes": ["The line at 480 cm⁻¹ is 84% as strong as the strongest, so a small error could make them change places.", "In the vibration at 345 cm⁻¹, with the largest move of an atom taken as 0.1 Å, the first-order changes of length include −0.01 to +0.17 Å for Mg–N (2.11 to 2.26 Å long, and changing most at 2.26) and −0.04 Å for Ca–N (2.60 Å long).", "With a least direct gap of only 2.77 eV in r²SCAN, the Raman strengths are rough, and in our test a gap of 1.2 eV gave ZnO the wrong strongest line. They grow fast as a gap narrows, so any error in the gap shows in them, and a laser of 2.33 eV that is near the real gap, or above it, gives other strengths, by resonance.", "A separate calculation of its harmonic spectrum, by frozen waves, found no imaginary mode at its own wavevectors."]}, "run_times": {"this_property": ["r²SCAN DFPT Γ-point phonons, permittivity and Born charges with their ground state (5 atoms, 288 k-points, further k-points of its own for the field's response): 13 s on 16 vCPUs (AMD EPYC).", "r²SCAN DFPT Raman tensors and χ⁽²⁾ with their ground state (5 atoms, 196 k-points, 486-point k-mesh for the density and further k-points of its own for the field's response): 40 s on 16 vCPUs (AMD EPYC).", "Together these used 14 vCPU-minutes."]}}